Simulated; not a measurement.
{"formula": "Ag2CuPSe4", "space_group": "I-4", "property": "point defect", "of": {"defect": "Se vacancy"}, "method": {"name": "DD-RSH-CAM supercell at one k-point, with the atoms held where r²SCAN left them after a search in PBEsol, and corrected for its size", "program": "VASP 6.6.1, with our DFT code for the band gap and the permittivities, and pydefect 0.10.1 for the correction", "known_error": "Seven anion vacancies' levels were 0.2 eV from measured ones on average."}, "notes": ["Charges from +2 to 0 were calculated, in a supercell of 48 atoms whose images lie 10.8 Å apart. There, at one mean-value k-point, away from Γ, VASP relaxed seven defect structures with PBEsol, and then, with r²SCAN, the best at each charge that the defect held. A relaxation stops, often at its first step in the second functional, once it is predicted to gain under 4 meV more in the first or 8 meV in the second, and that gain is counted. One that runs out of steps may have up to 50 meV left. The size correction (after Kumagai and Oba) uses a static permittivity taken as 12.0 to 12.9 by axis. In our DFT code's perturbation theory with r²SCAN a polar vibration is too near zero in frequency to fix the permittivity, and that vibration is taken as real and very soft.", "The remaining notes are on the crystal's structure and ground state.", "r²SCAN puts Cu's and Ag's filled d levels too high, so such a compound's gap is typically 0.6 to 1.1 eV too narrow, and can close."], "caution": "Some of these results are doubtful; see the notes after them.", "structure": {"cell": {"a": 5.94, "c": 10.575}, "sites": [["Ag", "2a", 0, 0, 0], ["Ag", "2c", 0, 0.5, 0.25], ["Cu", "2b", 0, 0, 0.5], ["P", "2d", 0, 0.5, 0.75], ["Se", "8g", 0.202, 0.2648, 0.6273]], "relaxed_in": "r²SCAN", "starting_structure": "a calculated one from the Alexandria database"}, "values": {"host_band_gap_eV": 1.56, "stable_charges": null, "transition_levels": [{"charges": "+2/0", "above_valence_band_eV": null, "below_conduction_band_eV": null}]}, "ground_state": {"method": "r²SCAN", "program": "our DFT code", "energy_above_hull_meV_per_atom": 13, "magnetic_order": "none"}, "notes_on_the_results": {"notes": ["VASP then ran DD-RSH-CAM on two of the defect's structures and on the perfect cell, with the atoms held. Those are the states that were stable in r²SCAN or might become so, and the hybrid hasn't tested any other charge. The valence-band top is the perfect cell's highest level, moved by r²SCAN's step from its k-point to the true top, and the gap of 1.6 eV is DD-RSH-CAM's by our DFT code. DD-RSH-CAM's share of exact exchange falls from 100% at short range to 10% at long range, which is the inverse of the crystal's electronic permittivity, and is half way between at 0.4 Å. In our tests DD-RSH-CAM gives Cu₂O its measured gap, but makes those of CuCl, CuBr and CuI 0.5 to 0.8 eV too wide.", "As the Fermi level rises through the gap, the defect's charge seems to go from +2 to 0. (+2/0) isn't settled: at a charge of +1, not every starting structure settled in the search for a distortion that traps its electron. Whatever that state's energy, the charges +2 and 0 cross 0.25 eV above the valence-band top and 1.31 eV below the conduction-band bottom. The charge of 0 may not be stable at all, since the state at a charge of +1 may lie lower. No negative state was found to be stable in the gap.", "Counting from the valence-band top, the study from r²SCAN's energies, in HSE06's gap of 1.3 eV, has no level in the gap.", "At a charge of +2, its nearest P (at first 2.25 Å away) moves about 0.15 Å outwards, its nearest Cu (at first 2.39 Å away) moves about 0.8 Å outwards, and its 2 nearest Ag (at first 2.63 to 2.70 Å away) move about 0.85 Å outwards. At a charge of 0, its nearest P (at first 2.25 Å away) moves about 0.15 Å inwards, its nearest Cu (at first 2.39 Å away) moves about 0.8 Å outwards, and its 2 nearest Ag (at first 2.63 to 2.70 Å away) move by 0.7 to 0.9 Å outwards.", "At a charge of +2, DD-RSH-CAM leaves a force of 0.9 eV/Å, net of any in the perfect cell, on an atom, so that state might gain up to some tenths of an eV by relaxing. At a charge of +2 a carrier has a wide orbital, which in so small a cell gains up to 0.18 eV too much by exchange with itself, so it may be bound that much less.", "No run was made at a negative charge, since the search stops where PBEsol shows no level of the defect's own for more electrons, so such a state isn't ruled out. Not every starting structure settled in the search for a distortion that traps an electron at a charge of +2, so a lower state at a charge of +1 may have been missed."]}, "run_times": {"this_property": ["Our DFT code, r²SCAN DFPT permittivity and Born charges with their ground state (8 atoms, 200 k-points, further k-points of its own for the field's response): 64 s on 16 vCPUs (AMD EPYC).", "Our DFT code, RPA@r²SCAN dielectric matrix at one q-point with its ground state (8 atoms, 4 k-points, 778 empty bands, 150 eV screening cutoff): 16 s on 16 vCPUs (AMD EPYC).", "Our DFT code, DD-RSH-CAM single point (8 atoms, 75 k-points): 53 s on 16 vCPUs (AMD EPYC).", "Our DFT code, DD-RSH-CAM's screened stand-in single point with band energies (8 atoms, 75 k-points, bands at 2 k-points): 78 s on 16 vCPUs (AMD EPYC).", "Our DFT code, r²SCAN single point (8 atoms, 4×4×4 k-mesh): 10 s on 4 vCPUs (AMD EPYC).", "Our DFT code, HSE06 single point with band energies (8 atoms, 75 k-points, bands at 2 k-points): 63 s on 16 vCPUs (AMD EPYC).", "Our DFT code, r²SCAN single point with band energies (8 atoms, 5×5×5 k-mesh, bands at 4 k-points): 13 s on 4 vCPUs (AMD EPYC).", "Our DFT code, r²SCAN DFPT Γ-point phonons, permittivity and Born charges with their ground state (8 atoms, 200 k-points, further k-points of its own for the field's response): 97 s on 16 vCPUs (AMD EPYC).", "Our DFT code, r²SCAN DFPT Γ-point phonons with their ground state (8 atoms, 800 k-points): 2.3 min on 16 vCPUs (AMD EPYC).", "pydefect, finite-size charge corrections, 7 runs: 2 s each on 4 vCPUs (Intel Xeon), summing to 14 s.", "Its runs, timed or not, include those on the perfect crystal, and the semilocal search for the defect's structures."]}}